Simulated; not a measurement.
{"formula": "RhIrGa2", "space_group": "P4/mmm", "property": "Mössbauer parameters", "of": {"nucleus": "193Ir"}, "method": {"name": "r²SCAN", "program": "dft", "known_error": "These runs use's own PAW data, which differ from the ground state's."}, "notes": ["Spin–orbit coupling is left out, which can move the gradients at and beside Ir. In our tests it moved some heavy elements' by next to nothing, and Bi's in Bi₂Se₃ by over half."], "values": {"sites": {"Ir": {"isomer_shift_mm_per_s": -1.26, "quadrupole_splitting_mm_per_s": -0.32, "Vzz_1e21_V_per_m2": -2.08, "asymmetry": 0, "Vzz_axis": "along c"}}}, "structure": {"cell": {"a": 3.013, "c": 6.031}, "sites": [["Rh", "1a", 0, 0, 0], ["Ir", "1b", 0, 0, 0.5], ["Ga", "2h", 0.5, 0.5, 0.2462]], "relaxed_in": "r²SCAN", "starting_structure": "a calculated one from the Open Quantum Materials Database"}, "ground_state": {"method": "r²SCAN", "program": "dft", "energy_above_hull_meV_per_atom": 1, "magnetic_order": "none"}, "notes_on_the_results": {"notes": ["The parameters are for atoms at rest. Velocities are for the γ ray of 73 keV. The splitting has the sign of eQVzz, for the ground level's tabulated quadrupole moment Q of +751 mb (Stone, IAEA, INDC(NDS)-0833, 2021).", "By Löwdin's projections in the DFT code, Ir's d orbitals hold 8.13 electrons, and dxy + dx²−y² − (dxz + dyz)/2 − dz² is −0.05, with z along the axis of Vzz. These counts move charge from anions to cations, so they compare only between sites with like neighbours, and to about 0.03 electron. A positive imbalance makes Vzz more positive, but uneven p orbitals, which aren't counted, often outweigh it.", "The isomer shift is against Ir metal, from the density at the nucleus by a straight line that is fitted to the measured shifts of 7 sites. So few sites make the known error itself unsure, and five of them are complex ions, which we calculated in salts of our own choice."]}, "run_times": {"this_property": ["r²SCAN single point with electric field gradients (4 atoms, 17,576 k-points): 2.4 min on 4 vCPUs (Intel Xeon).", "r²SCAN single point with electric field gradients on a coarser k-mesh as a check (4 atoms, 7,056 k-points): 38 s on 4 vCPUs (Intel Xeon).", "r²SCAN single point (4 atoms, 3,872 k-points): 15 s on 4 vCPUs (AMD EPYC).", "Together these used 13 vCPU-minutes."]}}